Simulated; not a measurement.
{"material": "amorphous Hf₆₇Al₃₃ oxynitride with 14% N", "nominal_atomic_percent": {"Al": 12.15, "Hf": 24.68, "N": 8.84, "O": 54.32}, "how_its_cells_were_made": "The learned potential PET-MAD-S 1.6 cooled 6 melts of about 101 atoms (starting temperature 4200 to 4500 K) at 92 to 98 K/ps, with its pressure corrected to DFT's, to 45% of their starting temperature, and then to 300 K in a few ps. VASP, in r²SCAN+rVV10 without spin, then relaxed each glass's atoms and volume at 0 K. Springs kept the hot anions from pairing. So fast a quench leaves more disorder than a real glass has, and the composition may really crystallise or unmix.", "cell": "Number 3 of 6. One cell's values scatter about the glass's.", "atoms_in_the_cell": {"Al": 13, "Hf": 25, "N": 9, "O": 56}, "structure": {"method": "A learned potential's quench, last relaxed in r²SCAN+rVV10 by our DFT code.", "cubic_cell_side_angstrom": 10.669, "positions_angstrom": {"Al": [[4.73, 10.31, 4.75], [6.04, 1.19, 6.62], [1.86, 4.14, 2.95], [3.03, 10.61, 0.54], [5.35, 9.26, 9.98], [0.07, 1.34, 8.71], [5.38, 4.78, 6.86], [5.83, 0.68, 1.67], [2.3, 1.53, 4.94], [1.94, 9.59, 3.35], [0.79, 2.11, 1.09], [3.64, 2.56, 2.23], [8.72, 7.11, 1.79]], "Hf": [[10.61, 10.07, 0.52], [4.16, 6.62, 4.64], [9.19, 8.56, 4.55], [2.59, 4.24, 10.13], [9.07, 1.39, 2.74], [5.86, 8.55, 6.91], [6.53, 2.97, 4.12], [3.6, 1.0, 8.09], [9.41, 3.89, 10.6], [7.67, 0.59, 9.98], [8.26, 3.36, 7.39], [7.54, 6.01, 9.57], [8.65, 9.07, 7.91], [5.58, 3.26, 9.71], [2.61, 4.28, 6.31], [9.29, 4.38, 3.8], [3.11, 7.28, 1.63], [3.53, 6.79, 8.33], [0.38, 6.9, 10.55], [6.13, 8.55, 2.07], [0.93, 9.22, 8.04], [6.05, 5.1, 1.8], [10.14, 5.86, 7.19], [9.56, 1.02, 5.73], [1.01, 6.77, 3.97]], "N": [[2.2, 3.32, 1.34], [4.83, 10.41, 6.78], [7.32, 4.77, 3.28], [9.9, 3.23, 1.95], [9.73, 10.45, 9.18], [3.71, 4.76, 7.93], [6.51, 9.93, 0.6], [8.63, 2.52, 4.51], [9.01, 4.91, 8.68]], "O": [[1.07, 4.84, 7.43], [7.04, 1.59, 2.61], [3.96, 10.38, 9.7], [2.86, 5.61, 3.0], [10.38, 7.16, 5.62], [2.95, 10.65, 4.37], [9.64, 6.51, 3.25], [2.74, 2.79, 3.79], [10.1, 9.72, 6.55], [0.69, 4.67, 4.14], [8.89, 0.52, 0.87], [0.62, 1.37, 4.96], [4.45, 4.64, 5.26], [2.79, 7.99, 3.62], [8.07, 2.52, 9.35], [7.77, 1.15, 6.89], [9.74, 8.31, 0.89], [5.43, 2.05, 8.04], [0.08, 2.45, 10.08], [7.71, 8.81, 6.05], [5.13, 6.61, 6.63], [2.64, 6.48, 10.16], [5.05, 7.95, 8.8], [5.02, 8.49, 5.01], [5.48, 1.35, 4.93], [6.86, 9.84, 8.66], [6.56, 3.55, 6.18], [9.01, 10.51, 4.13], [10.19, 7.63, 8.44], [9.09, 4.71, 5.97], [2.39, 6.24, 5.52], [1.13, 6.85, 1.72], [10.04, 2.25, 7.37], [5.11, 3.43, 2.57], [2.42, 8.13, 7.46], [1.55, 0.49, 8.06], [1.55, 0.71, 0.08], [7.89, 8.25, 2.99], [0.34, 0.67, 2.2], [6.1, 1.72, 0.15], [4.51, 4.65, 0.18], [7.03, 6.9, 0.91], [1.18, 8.78, 9.99], [4.01, 1.0, 1.59], [5.43, 10.12, 3.07], [4.53, 8.3, 0.66], [0.65, 4.9, 10.25], [3.47, 2.52, 9.52], [7.14, 4.34, 0.22], [5.02, 6.76, 2.67], [7.53, 7.4, 8.17], [2.89, 2.22, 6.47], [0.42, 8.83, 3.77], [6.38, 4.74, 8.41], [9.23, 5.96, 0.42], [2.32, 9.38, 1.63]]}}, "density": {"method": "The volume that VASP's r²SCAN+rVV10 gave after the learned potential's quench.", "known_error": "It was 4% from the measured density (root mean square) in 45 oxide glasses and dense films.", "g_per_cm3": 7.98}, "thermal_conductivity": {"method": "Calculated by the harmonic theory of Allen and Feldman, in r²SCAN+rVV10 without spin, by our plane-wave PAW DFT code. That relaxed the cell's atoms again at its volume, to 0.003 eV/Å, and found its force constants by perturbation theory, at 500 eV and Γ. They were interpolated to 4×4×4 wavevectors, with the long-ranged forces of the Born charges. A mode's diffusivity sums its couplings to the others by the heat flux, and we gave that sum's delta function a Gaussian's standard deviation of 1.2 meV, which is four spacings of the lower half of the modes. The modes have Bose–Einstein statistics, and the structure is frozen at every temperature. Anharmonicity, the long free paths of sound waves, any electrons' heat and a film's interfaces are left out.", "known_error": "It usually reads low, and it failed its check on films. For about 55 bulk oxide glasses at room temperature, it gave a median 0.8 of the measured value, and 0.65 to 1.1 for eight in ten. About a quarter of those were measured as diffusivities, which we multiplied by our own heat capacities. For 19 oxide and nitride films the median was 0.8 too, but that range was 0.5 to 1.6, and it predicted the changes between one laboratory's films no better than assuming none. In–Zn and In–Ga–Zn oxides read 0.45 to 0.75, and no oxide of Hf or Zr could be checked. Other temperatures are nearly unchecked, and the cold values can be much lower still, as Si₃N₄'s was at 100 K.", "at_300_k_w_per_m_k": 0.848, "along_x_y_and_z_at_300_k_w_per_m_k": [0.857, 0.857, 0.831], "by_temperature_w_per_m_k": {"100 K": 0.379, "150 K": 0.541, "200 K": 0.672, "250 K": 0.773, "300 K": 0.848, "400 K": 0.945, "500 K": 1.0, "600 K": 1.03}}, "dielectric_response": {"method": "Perturbation theory in r²SCAN+rVV10 by our DFT code, on a shifted 2×2×2 mesh, with the ions' part from the harmonic modes at Γ. One soft mode can dominate that part in a cell.", "known_error": "These weren't themselves checked against measurements. In 356 oxide cells both constants were a median 2% above those of a method in VASP, whose static constant erred by about 25% against measured oxides. That one was 1.6 to 1.8 times too high for five of nine films with much La or Zr, and only 0.4 to 0.6 of the four highest measured constants, those of Nb₂O₅, SrTa₂O₆, LaLuO₃ and a bismuth borate.", "electronic_dielectric_constant": 4.34, "static_dielectric_constant": 16.7, "mean_born_charges_e": {"Al": 2.98, "Hf": 4.83, "N": -2.94, "O": -2.38}}, "run_times": ["r²SCAN+rVV10 relaxation, perturbation theory with a field and Allen–Feldman sums in our DFT code (103 atoms): 729 s on 16 vCPUs (AMD EPYC)."]}